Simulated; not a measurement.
{"what": "Modifying a surface, as before an etch: added F, on bare Ru(10-10)", "coverage": "16 F atoms in the cell, which is 17.4 per nm², or 2 for each (1×1) cell of the unreconstructed face", "series": "The coverage changes, through 1, 2, 4, 6, 8, 12, 16 and 24 in the cell.", "method": "Plane-wave PAW DFT in our DFT code, with a smooth cutoff centred on 570 eV, a shifted 3×4 mesh, a dipole correction, and Gaussian smearing of 0.2 eV, extrapolated to zero. Slabs and gases were relaxed in r²SCAN+rVV10. RPBE and rev-vdW-DF2 are single points on the r²SCAN+rVV10 structures and lattice, and of those only rev-vdW-DF2 has dispersion. The cell keeps the untreated lattice, so a modified layer can be strained. Energies have no zero-point, thermal or spin–orbit terms, and none is a barrier. Each slab's energy had a search for lower electronic states, spin-polarised ones included. Each gas is the lowest of a few shapes, in each functional's own lowest spin, which needn't be the measured ground state.", "starting_surface": "Ru₆₄, over 91.7 Å². The slab was cut from the bulk crystal, with 8 atomic layers. The lowest 2 are held at the bulk's places.", "search": "Basin hopping with short anneals, on the learned potentials PET-MAD-XS and PET-MAD-S (1.6), which have no spin, tried 24,708 structures, with the added atoms on the surface, in its bonds and beneath it. From the lowest, 400 more were tried on another learned potential. The lowest structures with other added elements were also tried here, first on a learned potential. The surface's own atoms could move, but none was added or lost. A structure didn't count if a molecule had come off, if two like added atoms had bonded, if one lay among the held atoms, or if it stood over 6 Å above the starting top. DFT calculated 8 of them and relaxed 8, with PET-MAD-S choosing the optimiser's steps. 12 others went uncalculated, for want of time. The lowest in this cell needn't be the real surface's form, nor one that it can reach.", "known_errors": "This kind's check against measurements passed for structures, and missed for energies and levels. In r²SCAN+rVV10, 25 bond lengths of adatoms on metals, Si and Ge were off by a mean 1.3% (0.03 Å), and the commonest site was right in all 30 layers, though for I on Ni(100) the lowest structure was a rebuilt one, and not the measured overlayer. It overbound H, O, Cl and I on metals by a mean 12% of the bond to the free atom (0.41 eV in 14 cases, against a mark of 8%), and by 28% in the four with a halogen. On those 14, rev-vdW-DF2 erred by 12% and RPBE by 5%. They take the lowest calculated coverage, which can be below the measured one. In r²SCAN+rVV10, eight changes of a work function, ionisation energy or electron affinity were off by a mean 38% (0.51 eV, against a mark of 25%), and 11 of 12 measured signs were right. The largest error was 87% (2.6 eV), for O on diamond, where the search found a rebuilt layer that the real surface needn't have. Against nine measured enthalpies of reactions among main-group gases, the bare electronic energies were off by a mean 2% (0.16 eV) in r²SCAN+rVV10, 8% in RPBE, 5% in rev-vdW-DF2 and 2% in HSE06. Against four of tungsten's fluorides, which also lack spin–orbit coupling, r²SCAN+rVV10 overbound by a mean 7% (0.9 eV). Removal energies haven't been checked against measurements, and aren't etch rates. They can jump by several eV between coverages, with how well the hole heals. Of about 1,600 whose remaining atoms another calculation also reached, a fifth were over 10% lower with the rest in its lowest known form. RPBE's removal energies can be far below the others'. In one test each on Si, TiN and HfO₂, relaxing the slabs in RPBE at its own volume raised them by 1, 5 and 19% (up to 0.65 eV), which closed under a fifth of that difference. A second search, twice as hard and from another seed, ended over 0.05 eV a cell above or below the first in 3 of 78 plain overlayers, and in 33 of 76 rebuilt layers. Those 33 differed by a median 3% of the mean reaction energy (0.04 eV), and four by over 10%. On the same structures and one k-point, VASP differed from our DFT code by a mean 0.7% in both 173 reaction energies (0.01 eV) and 100 removal energies (0.03 eV). Lower structures can still have been missed. A rebuilt layer's shift of levels depends on the structure that its search ended in, which all the methods share. In 76 such layers a second search moved it by a mean 22% (0.24 eV) in r²SCAN+rVV10, and by up to 2 eV, with a change of sign. It moved 78 plain overlayers' shifts by a mean 4%, and seven of those by 0.05 to 0.5 eV.", "doubts": ["Some of these results are doubtful; see the notes after them."], "lowest_structure_in_r²SCAN+rVV10": "Back bonds broken in the cell: 8. Added atoms that lie beneath a neighbour: 3. Atoms other than H, N, O, S and halogens that lie over 1.2 Å from the starting places that they best match: 1 Ru (up to 5.9 Å; 1 lifted by over 1.5 Å, and at most 3.1).", "reaction_energies_eV (negative is downhill)": [{"reaction": "1/2 F₂(g) → F(surface)", "mean_from_the_starting_surface": {"r²SCAN+rVV10": -3.01, "RPBE": -2.42, "rev-vdW-DF2": -2.75}, "methods_on_its_sign": "they agree", "mean_from_12_to_16_in_the_cell": {"r²SCAN+rVV10": -2.27, "RPBE": -1.9, "rev-vdW-DF2": -2.05}}, {"reaction": "F(g) → F(surface)", "mean_from_the_starting_surface": {"r²SCAN+rVV10": -3.87, "RPBE": -3.4, "rev-vdW-DF2": -3.93}, "methods_on_its_sign": "they agree"}, {"reaction": "HF(g) → F(surface) + 1/2 H₂(g)", "mean_from_the_starting_surface": {"r²SCAN+rVV10": -0.2, "RPBE": 0.28, "rev-vdW-DF2": -0.04}, "methods_on_its_sign": "they disagree, though the two with dispersion agree"}], "taking_off_an_atom": {"about": "The energy to take one atom of the surface into the gas, alone or with ligands from within 5 Å. PET-MAD-S ranked up to 12 unlike atoms that have enough within that reach, mostly with only their own and the nearest others, and DFT relaxed what the easiest of those left behind. That had no further search, so each value is an upper bound on its reaction's energy in this cell. A lone atom was taken from a modified site. Bonds and moves are net changes, since a like atom can drop into the hole. Only these products were tried.", "from_this_surface": [{"leaves_as": "RuF₃(g)", "its_unpaired_electrons_in_r²SCAN+rVV10": 3, "energy_eV": {"r²SCAN+rVV10": 2.49, "RPBE": 1.38, "rev-vdW-DF2": 2.31}, "methods_on_the_sign": "they agree", "bonds_cut": {"Ru–F": 3}, "net_bonds_gained_by_the_rest": {"Ru–F": 2}, "its_ligands": "It had 3 of its 3 ligands already.", "atoms_tried": 12, "largest_move_of_the_rest_Å": 1.31, "doubts": ["Some of these results are doubtful; see the notes after them."], "notes_on_the_results": {"doubts": ["It's magnetic in r²SCAN+rVV10 (8.5 μB over all atoms) but hardly or not at all in RPBE, so that may be r²SCAN's known excess of magnetism.", "In RPBE the program warned of: unconfirmed state."]}}, {"leaves_as": "RuF₄(g)", "its_unpaired_electrons_in_r²SCAN+rVV10": 4, "energy_eV": {"r²SCAN+rVV10": 1.23, "RPBE": -0.21, "rev-vdW-DF2": 1.07}, "methods_on_the_sign": "they disagree, though the two with dispersion agree", "bonds_cut": {"Ru–F": 3}, "net_bonds_gained_by_the_rest": {"Ru–F": 4}, "its_ligands": "It had 4 of its 4 ligands already.", "atoms_tried": 12, "largest_move_of_the_rest_Å": 1.32, "doubts": ["Some of these results are doubtful; see the notes after them."], "notes_on_the_results": {"doubts": ["It's magnetic in r²SCAN+rVV10 (8.7 μB over all atoms) but hardly or not at all in RPBE, so that may be r²SCAN's known excess of magnetism.", "In r²SCAN+rVV10 the program warned of: unconfirmed state.", "In RPBE the program warned of: unconfirmed state.", "In rev-vdW-DF2 the program warned of: unconfirmed state."]}}, {"leaves_as": "RuF₅(g)", "its_unpaired_electrons_in_r²SCAN+rVV10": 3, "energy_eV": {"r²SCAN+rVV10": 2.18, "RPBE": 0.08, "rev-vdW-DF2": 1.62}, "methods_on_the_sign": "they agree", "bonds_cut": {"Ru–F": 3}, "net_bonds_gained_by_the_rest": {"Ru–F": 1}, "its_ligands": "It had 5 of its 5 ligands already.", "atoms_tried": 12, "largest_move_of_the_rest_Å": 0.8, "doubts": ["Some of these results are doubtful; see the notes after them."], "notes_on_the_results": {"doubts": ["It's magnetic in r²SCAN+rVV10 (8.8 μB over all atoms) but hardly or not at all in RPBE, so that may be r²SCAN's known excess of magnetism.", "In RPBE the program warned of: unconfirmed state."]}}], "from_the_starting_surface": [{"leaves_as": "Ru(g)", "its_unpaired_electrons_in_r²SCAN+rVV10": 4, "energy_eV": {"r²SCAN+rVV10": 7.91, "RPBE": 6.92, "rev-vdW-DF2": 8.22}, "methods_on_the_sign": "they agree", "bonds_cut": {"Ru–Ru": 8}, "atoms_tried": 3, "largest_move_of_the_rest_Å": 0.07, "doubts": ["Some of these results are doubtful; see the notes after them."], "notes_on_the_results": {"doubts": ["It's magnetic in r²SCAN+rVV10 (13.0 μB over all atoms) but hardly or not at all in RPBE, so that may be r²SCAN's known excess of magnetism.", "In r²SCAN+rVV10 the program warned of: unconfirmed state.", "In RPBE the program warned of: unconfirmed state.", "In rev-vdW-DF2 the program warned of: unconfirmed state."]}}]}, "the_modified_layer": {"about": "All in r²SCAN+rVV10, as means over each group. For the surface's own atoms, two numbers are the values before and after the modification. Bonds are judged by distance. A back bond joins two of the starting surface's atoms, other than H and terminal groups, and counts as broken once it's 25% longer or another atom has gone into it. ICOHP (more negative for a stronger covalent bond, and not a bond energy) and the bond order ICOBI come from our DFT code's own, still provisional projection, and compare only between bonds of the same elements. Bader's charges are left out where their basins are in doubt. Löwdin's depend on the projection, and show only trends.", "added_atoms": [{"atoms": "10 F, bonded to 2 Ru", "height_over_those_Å": 1.5, "Bader_charge_e": -0.58, "Löwdin_charge_e": -0.46, "F–Ru": {"length_Å": 2.066, "range_Å": [2.01, 2.12], "ICOHP_eV": -2.3, "ICOBI": 0.27}}, {"atoms": "3 F, bonded to 1 Ru", "height_over_those_Å": 0.94, "Bader_charge_e": -0.47, "Löwdin_charge_e": -0.36, "F–Ru": {"length_Å": 1.82, "ICOHP_eV": -5.21, "ICOBI": 0.78}}, {"atoms": "3 F, bonded to 2 Ru, with at least one of those over 0.6 Å above it", "height_over_those_Å": 0.44, "Bader_charge_e": -0.63, "Löwdin_charge_e": -0.49, "F–Ru": {"length_Å": 2.056, "range_Å": [1.95, 2.19], "ICOHP_eV": -2.51, "ICOBI": 0.29}}], "lowest_and_highest_added_atom_over_the_starting_top_Å": [1.02, 4.46], "mean_distance_to_the_nearest_like_added_atom_Å": {"F": 2.6}, "the_surface's_atoms": [{"atoms": "10 Ru, bonded to 1 F of the added atoms", "rise_Å": -0.03, "Bader_charge_e": [-0.04, 0.32], "change_of_Löwdin_charge_e": 0.29, "size_of_the_Hirshfeld_moment_μB": [0.15, 0.16], "back_bonds_an_atom": {"before": 9.6, "kept": 9.2, "broken": 0.4}, "kept_back_bonds": {"to": "Ru", "length_Å": [2.641, 2.642], "ICOHP_eV": [-1.57, -1.54], "ICOBI": [0.343, 0.346]}}, {"atoms": "2 Ru, bonded to 2 F of the added atoms", "rise_Å": 0.11, "Bader_charge_e": [-0.04, 0.57], "change_of_Löwdin_charge_e": 0.46, "size_of_the_Hirshfeld_moment_μB": [0.75, 0.2], "back_bonds_an_atom": {"before": 8.0, "kept": 8.0}, "kept_back_bonds": {"to": "Ru", "length_Å": [2.627, 2.67], "ICOHP_eV": [-1.64, -1.45], "ICOBI": [0.386, 0.35]}}, {"atoms": "3 Ru, bonded to 3 F of the added atoms", "rise_Å": 0.07, "Bader_charge_e": [-0.05, 0.69], "change_of_Löwdin_charge_e": 0.59, "size_of_the_Hirshfeld_moment_μB": [0.75, 0.12], "back_bonds_an_atom": {"before": 8.0, "kept": 7.3, "broken": 0.7}, "kept_back_bonds": {"to": "Ru", "length_Å": [2.62, 2.671], "ICOHP_eV": [-1.66, -1.43], "ICOBI": [0.39, 0.358]}}, {"atoms": "1 lifted Ru, bonded to 6 F of the added atoms", "rise_Å": 3.11, "Bader_charge_e": [-0.04, 2.4], "change_of_Löwdin_charge_e": 1.87, "size_of_the_Hirshfeld_moment_μB": [0.75, 1.89], "back_bonds_an_atom": {"before": 8.0, "kept": 0.0, "broken": 8.0}}], "broken_back_bonds_in_the_cell": 8, "the_cell's_net_and_summed_absolute_moments_μB": {"before": [-0.0, 13.8], "after": [-1.17, 12.1], "note": "6.2 of that last sum lies on the held atoms at the slab's back, and not in the modified layer."}}, "levels_eV": {"work_function_before_and_after": {"r²SCAN+rVV10": [4.86, 7.41], "RPBE": [4.57, 7.11], "rev-vdW-DF2": [5.01, 7.48]}, "its_change": {"r²SCAN+rVV10": 2.55, "RPBE": 2.54, "rev-vdW-DF2": 2.46}}, "other_structures": {"others_that_r²SCAN+rVV10_relaxed_to_within_0.01_to_0.2_eV_a_cell": 5, "some_with_other_sites_or_bonds (which needn't be the next lowest)": [{"r²SCAN+rVV10_energy_above_this_one_eV_a_cell": 0.76, "added_atoms": "8 F bonded to 1 Ru; 8 F bonded to 3 Ru. Broken bonds of the surface's own: 0."}]}, "structure": {"about": "Relaxed in r²SCAN+rVV10, in Cartesian Å, and without its 32 deepest atoms.", "cell": [[10.788, 0.0, 0.0], [0.0, 8.504, 0.0], [0.0, 0.0, 27.0]], "added": ["F 4.46 7.53 14.10", "F 2.58 0.82 13.59", "F 5.12 1.52 13.38", "F 2.97 7.37 11.82", "F 5.61 8.06 11.67", "F 9.32 7.44 11.30", "F 4.06 3.54 11.29", "F 1.33 3.16 11.29", "F 3.64 1.17 11.09", "F 0.99 5.94 10.87", "F 0.97 0.43 10.86", "F 4.70 5.86 10.81", "F 6.54 1.82 10.77", "F 9.56 4.54 10.74", "F 9.53 1.87 10.73", "F 6.78 4.41 10.65"], "others": ["Ru 4.06 0.18 12.75", "Ru 2.71 3.23 9.80", "Ru 10.77 7.44 9.75", "Ru 8.09 7.43 9.70", "Ru 10.76 3.20 9.70", "Ru 5.42 7.42 9.70", "Ru 5.39 3.18 9.69", "Ru 2.72 7.45 9.68", "Ru 4.01 1.06 8.94", "Ru 1.37 5.31 8.94", "Ru 1.35 1.07 8.93", "Ru 4.04 5.32 8.92", "Ru 6.77 1.05 8.91", "Ru 9.39 1.08 8.89", "Ru 9.40 5.30 8.88", "Ru 6.81 5.32 8.86", "Ru 9.43 7.45 7.46", "Ru 1.35 3.19 7.45", "Ru 6.74 7.44 7.44", "Ru 4.04 3.20 7.44", "Ru 4.03 7.44 7.42", "Ru 1.36 7.44 7.42", "Ru 6.76 3.18 7.38", "Ru 9.43 3.19 7.36", "Ru 5.38 1.06 6.67", "Ru 0.00 1.06 6.66", "Ru 8.09 1.06 6.66", "Ru 2.70 1.08 6.66", "Ru 0.01 5.32 6.66", "Ru 2.69 5.31 6.66", "Ru 5.39 5.31 6.65", "Ru 8.09 5.31 6.65"]}, "notes_on_the_results": {"doubts": ["It's magnetic in r²SCAN+rVV10 (12.1 μB over all atoms) but hardly or not at all in RPBE, so that may be r²SCAN's known excess of magnetism.", "In r²SCAN+rVV10 the program warned of: unconfirmed state.", "In RPBE the program warned of: unconfirmed state.", "In rev-vdW-DF2 the program warned of: unconfirmed state.", "Of the starting surface: It's magnetic in r²SCAN+rVV10 (13.8 μB over all atoms) but hardly or not at all in RPBE, so that may be r²SCAN's known excess of magnetism."]}, "run_times": ["r²SCAN+rVV10 relaxation of the starting surface in our DFT code, with other functionals' single points (64 atoms): 5,924 s on 16 vCPUs (AMD EPYC).", "r²SCAN+rVV10 relaxations of a gas in our DFT code, with other functionals' single points, 8 runs (1 to 6 atoms): 29 to 8,310 s each on 8 vCPUs (AMD EPYC, Intel Xeon).", "relaxations with the treatment undone, on the learned potential PET-MAD-S (1.6): 19 s on 32 vCPUs (AMD EPYC).", "r²SCAN+rVV10 relaxations of the surfaces that products leave behind, in our DFT code, with other functionals' single points, 2 runs (63 to 76 atoms): 2,002 to 9,063 s each on 32 vCPUs (AMD EPYC).", "basin hopping on the learned potentials PET-MAD-XS and PET-MAD-S (1.6), 2 runs (80 atoms): 1,852 to 2,047 s each on 16 vCPUs (AMD EPYC).", "random changes to structures, with no calculation, 2 runs: 6 s each on 4 vCPUs (Intel Xeon).", "relaxations with a learned potential, and not DFT, 5 runs (80 atoms): 2 to 28 s each on one shared H100.", "r²SCAN+rVV10 relaxations of a coverage's candidates in our DFT code, with other functionals' single points (80 atoms): 26,676 s on 32 vCPUs (AMD EPYC).", "a look for atoms to remove, on the learned potential PET-MAD-S (1.6): 92 s on 32 vCPUs (AMD EPYC 9755)."]}